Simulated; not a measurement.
{"formula": "Ta4SiTe4", "space_group": "Pbam", "property": "Bader charges", "method": {"name": "r²SCAN+rVV10, with Bader's analysis of the density", "program": "our DFT code", "known_error": "In our tests on over 100 crystals, our DFT code's and VASP's mean charges of an element differed by 0.01 e in the median, and by about 0.3 e at most, in perchlorates, where our DFT code's match a calculation with all the electrons."}, "notes": ["A Bader charge is not an oxidation state: in a salt it's usually smaller, and in an alloy it also counts how the atoms share the space.", "Our own script averages the atoms' charges, and gives any maximum of the density on a bond between two like atoms of a non-metal or metalloid to those atoms.", "Electrons between the atoms, as in an electride, count as an atom's unless the density has a maximum there.", "The values leave out spin–orbit coupling.", "The remaining notes are on the crystal's structure and ground state.", "The ground state's band edges weren't searched for again with spin–orbit coupling, so its gap with that may be too wide. The ground state's two gaps alone don't show whether spin–orbit coupling has inverted the bands."], "caution": "The crystal's structure or ground state is in some doubt; see the notes after the results.", "values": {"mean_charges_e": {"Ta": 1.02, "Si": -1.18, "Te": -0.72}, "mean_basin_volumes_Å3": {"Ta": 15.4, "Si": 14.2, "Te": 39.8}}, "structure": {"cell": {"a": 10.658, "b": 18.458, "c": 4.791}, "sites": [["Ta", "4g", 0.0616, 0.1185, 0], ["Ta", "4g", 0.2064, 0.9654, 0], ["Ta", "4h", 0.1024, 0.8915, 0.5], ["Ta", "4h", 0.189, 0.0595, 0.5], ["Si", "4e", 0, 0, 0.25], ["Te", "4g", 0.1715, 0.6028, 0], ["Te", "4g", 0.1761, 0.8127, 0], ["Te", "4h", 0.1037, 0.2059, 0.5], ["Te", "4h", 0.1437, 0.4385, 0.5]], "relaxed_in": "r²SCAN+rVV10", "starting_structure": "a measured one from the Crystallography Open Database"}, "ground_state": {"method": "r²SCAN+rVV10", "program": "our DFT code", "energy_above_hull_meV_per_atom": 0, "magnetic_order": "none"}, "notes_on_the_results": {"notes": ["The remaining notes are on the crystal's structure and ground state.", "The ground state's bands, in r²SCAN+rVV10, touch or overlap only slightly, and that functional can close a real gap."]}, "run_times": {"this_property": ["Our DFT code, r²SCAN+rVV10 single point with Bader charges (36 atoms, 96 k-points): 93 s on 16 vCPUs (AMD EPYC)."]}}